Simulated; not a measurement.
{"formula": "La3PtAl3Ge2", "space_group": "P-62m", "property": "Bader charges", "method": {"name": "r²SCAN, with Bader's analysis of the density", "program": "our DFT code", "known_error": "In our tests on over 100 crystals, our DFT code's and VASP's mean charges of an element differed by 0.01 e in the median, and by about 0.3 e at most, in perchlorates, where our DFT code's match a calculation with all the electrons."}, "notes": ["A Bader charge is not an oxidation state: in a salt it's usually smaller, and in an alloy it also counts how the atoms share the space.", "Our own script averages the atoms' charges, and gives any maximum of the density on a bond between two like atoms of a non-metal or metalloid to those atoms.", "Electrons between the atoms, as in an electride, count as an atom's unless the density has a maximum there.", "The values leave out spin–orbit coupling."], "structure": {"cell": {"a": 7.339, "c": 4.389}, "sites": [["La", "3f", 0.4136, 0, 0], ["Pt", "1a", 0, 0, 0], ["Al", "3g", 0.7812, 0, 0.5], ["Ge", "2d", "1/3", "2/3", 0.5]], "relaxed_in": "r²SCAN", "starting_structure": "a calculated one from the Alexandria database"}, "values": {"mean_charges_e": {"La": 1.37, "Pt": -3.26, "Al": 0.81, "Ge": -1.65}, "mean_basin_volumes_Å3": {"La": 22.5, "Pt": 34.6, "Al": 15.0, "Ge": 28.9}}, "ground_state": {"method": "r²SCAN", "program": "our DFT code", "energy_above_hull_meV_per_atom": 61, "magnetic_order": "none"}, "run_times": {"this_property": ["Our DFT code, r²SCAN single point with Bader charges (9 atoms, 539 k-points): 29 s on 4 vCPUs (AMD EPYC)."]}}